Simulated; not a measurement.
{"formula": "ZnAl2O4", "space_group": "Fd-3m", "property": "point defect", "of": {"defect": "O vacancy"}, "method": {"name": "DD-RSH-CAM supercell at one k-point, with the atoms relaxed from where r²SCAN left them after a search in PBEsol, and corrected for its size, with r²SCAN's changes of energy in a larger supercell of 182 atoms", "program": "VASP 6.6.1, with our DFT code for the band gap and the permittivities, and pydefect 0.10.1 for the correction", "known_error": "Seven anion vacancies' levels were 0.2 eV from measured ones on average; those tests had no larger supercell and no relaxation in the hybrid."}, "notes": ["Charges from +2 to 0 were calculated, in a supercell of 84 atoms whose images lie 9.9 Å apart. There, at one mean-value k-point, away from Γ, VASP relaxed seven defect structures with PBEsol, and then, with r²SCAN, the best at each charge that the defect held. A relaxation stops, often at its first step in the second functional, once it is predicted to gain under 4 meV more in the first or 8 meV in the second, and that gain is counted. One that runs out of steps may have up to 50 meV left. The size correction (after Kumagai and Oba) uses a static permittivity of 8.6.", "In our tests on nine oxides of Zn, Cd or main-group metals, DD-RSH-CAM's gap was always wider than the measured one, by 0.7 eV on average. So this gap may be too wide, and levels may lie nearer one edge or both than is given.", "The remaining notes are on the crystal's structure and ground state.", "The gap in r²SCAN is typically 20 to 30% too narrow, by our tests."], "caution": "Some of these results are doubtful; see the notes after them.", "structure": {"origin_choice": 2, "cell": {"a": 8.079}, "sites": [["Zn", "8a", 0.125, 0.125, 0.125], ["Al", "16d", 0.5, 0.5, 0.5], ["O", "32e", 0.2641, 0.2641, 0.2641]], "relaxed_in": "r²SCAN", "starting_structure": "a measured one from the Crystallography Open Database"}, "values": {"host_band_gap_eV": 7.91, "stable_charges": [2, 1, 0], "further_charges_may_be_stable": true, "transition_levels": [{"charges": "+2/+1", "above_valence_band_eV": 4.29, "below_conduction_band_eV": 3.62}, {"charges": "+1/0", "above_valence_band_eV": 4.62, "below_conduction_band_eV": 3.3}], "capture_of_a_carrier": {"charge_before": 1, "captures": "hole", "zero_phonon_line_eV": 4.29, "relaxation_energy_eV": 1.62, "mean_phonon_energy_meV": 60, "huang_rhys_factor": 27.0, "classical_barrier_to_nonradiative_capture_eV": 1.11, "emission_peak_if_radiative_eV": 2.68, "emission_width_at_300_K_eV": 0.81}}, "ground_state": {"method": "r²SCAN", "program": "our DFT code", "energy_above_hull_meV_per_atom": 0, "magnetic_order": "none"}, "notes_on_the_results": {"notes": ["VASP then relaxed the perfect cell and three of the defect's structures in DD-RSH-CAM, on the same lattice. The perfect cell's atoms moved by up to 0.01 Å, which gained 0.03 eV, and the defect's structures were given the same moves beforehand. The valence-band top is the perfect cell's highest level, moved by r²SCAN's step from its k-point to the true top. The gap of 7.91 eV is DD-RSH-CAM's by our DFT code on r²SCAN's structure, less the 0.02 eV by which relaxing narrowed it at the cell's k-point. DD-RSH-CAM's share of exact exchange falls from 100% at short range to 31% at long range, which is the inverse of the crystal's electronic permittivity, and is half way between at 0.3 Å.", "With r²SCAN, VASP also relaxed the states that are stable or nearly so in a larger supercell, of 182 atoms whose images lie 12.8 Å apart, and corrected them likewise. That changed their energies by −0.08 eV at +2, −0.02 eV at +1 and −0.03 eV at 0. DD-RSH-CAM wasn't run in that cell, and its energies at those charges are given the same changes.", "As the Fermi level rises through the gap, the defect's charge goes from +2 to +1, then 0. (+2/+1) lies 4.29 eV above the valence-band top and 3.62 eV below the conduction-band bottom. (+1/0) lies 4.62 eV above the valence-band top and 3.30 eV below the conduction-band bottom. No negative state was found to be stable in the gap.", "Counting from the valence-band top, the study from r²SCAN's energies, in HSE06's gap of 6.0 eV, has (+2/+1) at 2.90 eV; (+1/0) at 3.16 eV. That puts (+2/+1) 3.09 eV and (+1/0) 2.82 eV below HSE06's conduction-band bottom.", "At a charge of +2, its 3 nearest Al (at first 1.91 Å away) move about 0.25 Å outwards, and its nearest Zn (at first 1.95 Å away) moves about 0.45 Å outwards. At a charge of +1, with one unpaired electron and 31% of the atoms' spin on one Zn, its 3 nearest Al (at first 1.91 Å away) move about 0.15 Å outwards, and its nearest Zn (at first 1.95 Å away) moves about 0.05 Å inwards. At a charge of 0, its 3 nearest Al (at first 1.91 Å away) move about 0.05 Å outwards, and its nearest Zn (at first 1.95 Å away) moves about 0.4 Å inwards.", "The defect's own relaxation in DD-RSH-CAM gained 0.02 eV at +2, 0.03 eV at +1 and 0.04 eV at 0.", "At a charge of +1 the defect can capture a hole from the valence-band top, which frees 4.29 eV. The atoms then move, by 4.3 amu^½ Å in mass-weighted distance, and give 1.62 eV to phonons, so the emission peaks at 2.68 eV. Of that relaxation, 0.44 eV is the correction for the cell's size, mostly for the ions' polarisation beyond it. The motion and its forces are only those within the cell. By the forces that set off that motion, the phonons' mean energy is 60 meV, and so the Huang–Rhys factor is 27. That makes the band 0.73 eV wide at half its height in the cold, and 0.81 eV at 300 K. The two states' parabolas cross 1.1 eV up, which is the classical barrier to capture without light. Any error in DD-RSH-CAM's gap passes into these energies. Stiff modes rule the phonons' mean energy, so the Huang–Rhys factor is a lower bound. This hybrid's light wasn't checked against measurement.", "No run was made at a negative charge, since the search stops where PBEsol shows no level of the defect's own for more electrons, so such a state isn't ruled out."]}, "run_times": {"this_property": ["Our DFT code, r²SCAN DFPT permittivity and Born charges with their ground state (14 atoms, 4×4×4 k-mesh, further k-points of its own for the field's response): 9 s on 4 vCPUs (Intel Xeon 6975P-C).", "Our DFT code, RPA@r²SCAN dielectric matrix at one q-point with its ground state (14 atoms, 4 k-points, 1,183 empty bands, 150 eV screening cutoff): 8 s on 16 vCPUs (AMD EPYC).", "Our DFT code, DD-RSH-CAM single point (14 atoms, 4×4×4 k-mesh): 9 s on 16 vCPUs (AMD EPYC).", "Our DFT code, r²SCAN single point (14 atoms, 4×4×4 k-mesh): 7 s on 4 vCPUs (Intel Xeon Platinum 8488C).", "Our DFT code, HSE06 single point (14 atoms, 4×4×4 k-mesh): 12 s on 16 vCPUs (AMD EPYC).", "Our DFT code, r²SCAN single point with band energies (14 atoms, 5×5×5 k-mesh, bands at 4 k-points): 7 s on 4 vCPUs (AMD EPYC).", "Our DFT code, r²SCAN DFPT Γ-point phonons, permittivity and Born charges with their ground state (14 atoms, 4×4×4 k-mesh, further k-points of its own for the field's response): 27 s on 4 vCPUs (Intel Xeon 6975P-C).", "pydefect, finite-size charge corrections, 12 runs: 2 to 3 s each on 4 vCPUs, summing to 28 s.", "Its runs, timed or not, include those on the perfect crystal, and the semilocal search for the defect's structures."]}}